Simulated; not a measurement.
{"formula": "TaCoSn", "space_group": "F-43m", "property": "Mössbauer parameters", "of": {"nucleus": "119Sn"}, "method": {"name": "r²SCAN", "program": "dft", "known_error": "In our tests its isomer shifts missed 27 measured ones by 0.12 mm/s on average, and its splittings were typically a quarter off, and too large for tin(II)."}, "notes": ["The parameters are for atoms at rest.", "The isomer shift is against CaSnO₃ or SnO₂, from the density at the nucleus by a straight line that is fitted to measured shifts. How well it ranks similar crystals hasn't been tested.", "The values leave out spin–orbit coupling.", "The remaining notes are on the crystal's structure and ground state.", "In an intermetallic compound, boride, carbide or silicide of a transition metal, the gap in r²SCAN can be too wide as well as too narrow."], "values": {"sites": {"Sn": {"isomer_shift_mm_per_s": 1.37, "quadrupole_splitting_mm_per_s": 0}}}, "structure": {"cell": {"a": 5.919}, "sites": [["Ta", "4a", 0, 0, 0], ["Co", "4c", 0.25, 0.25, 0.25], ["Sn", "4b", 0.5, 0.5, 0.5]], "relaxed_in": "r²SCAN", "starting_structure": "a calculated one from the Materials Cloud three-dimensional crystals database, as copied in the data set Massive Atomic Diversity"}, "ground_state": {"method": "r²SCAN", "program": "dft", "energy_above_hull_meV_per_atom": 0, "magnetic_order": "none"}, "notes_on_the_results": {"notes": ["By Löwdin's projections, Sn's valence shell holds 1.31 s and 3.17 p electrons. These counts move charge from anions to cations, so they compare only between sites with like neighbours, and to about 0.03 electron. In a few test crystals an s electron was worth about +3.6 mm/s of shift, and a p electron −0.4."]}, "run_times": {"this_property": ["r²SCAN single point with electric field gradients (3 atoms, 9×9×9 k-mesh): 3 s on 4 vCPUs (AMD EPYC).", "r²SCAN single point (3 atoms, 9×9×9 k-mesh): 5 s on 4 vCPUs (Intel Xeon).", "Together these used 32 vCPU-seconds."]}}